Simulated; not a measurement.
{"formula": "FeNi2Ga3", "space_group": "P4/mmm", "property": "relaxed structure and formation energy", "method": {"name": "r²SCAN", "program": "dft", "known_error": "On magnetic metals in our tests, it missed measured formation enthalpies by 0.08 eV per atom and volumes by 2% on average. Its competing phases and elements may have used any of our builds. Put on one zero, their energies agreed within 0.13 meV per atom in nine of ten, but about one magnetic run in fifty ended in another state."}, "notes": ["A learned potential took the relaxation's first steps, and DFT finished it. No distortion of lower symmetry was looked for, except any that an order of spins or orbitals brings, so the crystal may be unstable against one.", "The hull is built from a list of measured and predicted phases of these elements, in the same method. Most of those were relaxed by a learned potential and then loosely by DFT, which in a few left the potential's cell as it was.", "In our tests the cohesive energies of 22 transition metals missed by 0.4 eV per atom on average, and a compound carries its elements' errors in proportion.", "The states at the Fermi level are averaged over about 0.1 eV.", "A label such as Ga1 counts that element's sites, in the structure's order.", "The formation energy is relative to ferromagnetic bcc Fe, ferromagnetic fcc Ni and α-Ga.", "Our list of phases has no other structure of this formula, so none was compared.", "r²SCAN puts the magnetic metals Cr, Fe and Co too low in energy beside many of their compounds, so one that has been made can seem unstable, most of all where that element is among its competing phases. In our tests, the formation energies of CoSb, Co₂P, Zr₂Co, HfCo₂, FeGe, FeSi and Cr₃Si lay about 0.1 to 0.2 eV per atom above measured ones, but those of Pt's alloys with Cr or Fe (CrPt₃, FePt, FePt₃ and Fe₃Pt) lay about as far below.", "r²SCAN can give a metal moments that are too large, or that the real one lacks, and can choose the wrong order."], "caution": "Some of these results are doubtful; see the notes after them.", "values": {"formation_energy_eV_per_atom": -0.245, "energy_above_hull_meV_per_atom": 112, "cohesive_energy_eV_per_atom": 3.99, "band_gap_eV": 0.0, "states_at_fermi_level_per_eV_per_atom": 0.35, "unenhanced_sommerfeld_coefficient_mJ_per_K2_per_mol_of_atoms": 0.82, "density_g_per_cm3": 8.61, "volume_Å3_per_atom": 12.29, "magnetic_order": "antiferromagnetic", "kind_of_order_is_decided_in_this_method": false, "net_moment_μB_per_formula_unit": 0.0, "dimensions_of_bonding": 3, "is_polar": false, "nearest_neighbours_Å": {"Ni–Ga": 2.49, "Fe–Ga": 2.59}, "neighbours": {"Fe": "8 Ga at 2.59 Å and 4 Fe at 2.83 Å", "Ni": "8 Ga at 2.49 Å and 4 Ni at 2.83 Å", "Ga1": "8 Ni at 2.49 Å and 4 Ga at 2.83 Å", "Ga2": "4 Ni at 2.49 Å, 4 Fe at 2.59 Å and 4 Ga at 2.83 Å"}, "shortest_distances_of_other_pairs_Å": {"Fe–Ni": 3.13}, "lowest_mixture_of_other_formulas": [{"formula": "Ni2Ga3", "space_group": "P-3m1", "share_of_atoms": 0.815, "formation_energy_eV_per_atom": -0.426, "structure_is_from": "the Materials Project"}, {"formula": "Fe15Ni", "space_group": "Pm-3m", "share_of_atoms": 0.118, "formation_energy_eV_per_atom": -0.029, "structure_is_by_analogy": true}, {"formula": "Fe5Ga", "space_group": "C2/m", "share_of_atoms": 0.067, "formation_energy_eV_per_atom": -0.09, "structure_is_by_analogy": true}], "energy_above_that_mixture_meV_per_atom": 112}, "structure": {"cell": {"a": 2.825, "c": 9.237}, "sites": [["Fe", "1a", 0, 0, 0], ["Ni", "2g", 0, 0, 0.3392], ["Ga", "1d", 0.5, 0.5, 0.5], ["Ga", "2h", 0.5, 0.5, 0.1783]], "relaxed_in": "r²SCAN", "before_relaxation": {"source": "a calculated one from the Alexandria database", "space_group": "P4/mmm", "cell": {"a": 2.945, "c": 8.493}, "sites": [["Fe", "1a", 0, 0, 0], ["Ni", "2g", 0, 0, 0.3352], ["Ga", "1d", 0.5, 0.5, 0.5], ["Ga", "2h", 0.5, 0.5, 0.1624]]}}, "notes_on_the_results": {"notes": ["The magnetic order is undecided, since the lowest states are too close to rank with confidence.", "In its magnetic order, a distortion strains the crystal by up to 3.0%, which is averaged out in the structure that is given."]}, "run_times": {"relaxation_and_ground_state": ["The learned potential PET-OMat, first guess at the structure, which DFT may not use (6 atoms): 12 s on 4 vCPUs (AMD EPYC).", "r²SCAN single point, 22 runs: from 8 s (6 atoms, 588 k-points, spin-polarised, light settings) to 25 s (12 atoms, 392 k-points, spin-polarised, light settings) on 4 vCPUs (AMD EPYC), summing to 5.7 min.", "r²SCAN single point, 12 runs (spin-polarised): from 9 s (12 atoms, 300 k-points, light settings) to 34 s (24 atoms, 312 k-points) on 16 vCPUs (AMD EPYC), summing to 3.5 min.", "r²SCAN relaxation (6 atoms, 486 k-points, spin-polarised, 12 steps): 36 s on 4 vCPUs (AMD EPYC).", "r²SCAN relaxation, 11 runs (spin-polarised): from 10 s (6 atoms, 512 k-points, 5 steps) to 80 s (24 atoms, 168 k-points, 8 steps) on 16 vCPUs (AMD EPYC), summing to 4.9 min.", "r²SCAN single point (12 atoms, 400 k-points, spin-polarised, light settings): 18 s on 16 vCPUs (AMD EPYC).", "r²SCAN single point with band energies (12 atoms, 624 k-points, bands at 273 k-points, spin-polarised): 27 s on 16 vCPUs (AMD EPYC).", "Together these used 2.9 vCPU-hours."]}}